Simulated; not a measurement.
{"formula": "Tl2ZrI4Cl2", "space_group": "C2/m", "property": "orbital make-up of the electronic states", "method": {"name": "r²SCAN+rVV10, with Löwdin's projections of the states", "program": "our DFT code", "known_error": "In our tests on 61 crystals, our DFT code and VASP agreed within 0.05 eV on a centre and 1 point on a share nine times in ten, but another choice of orbitals often changes a share by 10 to 60% of itself, and typically moves a centre by 0.1 eV, or by 0.3 for an early metal's d and 0.7 for a metal's p."}, "notes": ["Our DFT code projects the states on free atoms' orbitals, made orthogonal by Löwdin's method, and our own script averages over energy, so counts and shares are approximate.", "A shell's centre is the mean energy of the middle 80% of its filled states, over all its element's atoms, and its marks are the means around their 10% and 90% points. Its count includes its share of the bonds, so a formally empty shell has one too.", "Energies are from the valence-band top, and states are counted down to −17 eV. A shell may have gaps between its marks, so its centre is a mean and needn't be a level. Weight in a distant band can pull a mark far out, and the centre too.", "The shares of the highest filled and the lowest empty state are means over any states that are degenerate with them. Those within 0.3 eV can differ, since a flatter band nearby can outweigh that state.", "The rest of the states lies in shells that aren't named, such as most elements' outer s, or in no orbital, as between the atoms. Most metals' empty p shells aren't projected on, so their neighbours' counts and shares take in part of that weight.", "These states are calculated without spin–orbit coupling, which would split I 5p and Tl 6p.", "The remaining notes are on the crystal's structure and ground state.", "The gap of a halide in r²SCAN+rVV10 is typically 25 to 35% too narrow, by our tests."], "caution": "The crystal's structure or ground state is in some doubt; see the notes after the results.", "values": {"filled_shells": {"Tl 6s": {"electrons_per_atom": 2.0, "centre_eV": -4.08, "lower_mark_eV": -4.8, "upper_mark_eV": -1.2}, "Tl 6p": {"electrons_per_atom": 0.8, "centre_eV": null, "lower_mark_eV": null, "upper_mark_eV": -0.8}, "Zr 4d": {"electrons_per_atom": 2.5, "centre_eV": null, "lower_mark_eV": null, "upper_mark_eV": -1.4}, "I 5p": {"electrons_per_atom": 5.2, "centre_eV": -1.4, "lower_mark_eV": -3.2, "upper_mark_eV": -0.4}, "Cl 3p": {"electrons_per_atom": 5.4, "centre_eV": -2.65, "lower_mark_eV": -4.0, "upper_mark_eV": -1.0}}, "shares_within_0.3_eV_of_the_valence_band_top_percent": {"I 5p": 97, "Cl 3p": 1, "Tl 6p": 1, "the rest": 1}, "shares_within_0.3_eV_of_the_conduction_band_bottom_percent": {"Zr 4d": 79, "I 5p": 9, "Tl 6p": 8, "the rest": 3}, "shares_of_the_highest_filled_state_percent": {"I 5p": 99}, "shares_of_the_lowest_empty_state_percent": {"Zr 4d": 84, "Tl 6p": 9, "I 5p": 4, "the rest": 3}}, "structure": {"cell": {"a": 12.592, "b": 8.098, "c": 8.09, "beta": 130.46}, "sites": [["Tl", "4i", 0.2514, 0, 0.7941], ["Zr", "2a", 0, 0, 0], ["I", "8j", 0.0309, 0.2503, 0.2804], ["Cl", "4i", 0.25, 0, 0.2036]], "relaxed_in": "r²SCAN+rVV10", "starting_structure": "a calculated one from the Alexandria database"}, "ground_state": {"method": "r²SCAN+rVV10", "program": "our DFT code", "energy_above_hull_meV_per_atom": 10, "magnetic_order": "none"}, "notes_on_the_results": {"notes": ["Part of Tl 6p lies far down, among the s bands, which pull its lower mark down to −12.2 eV, and can pull its centre too, which comes out at −3.76 eV, so neither is given as a value.", "Part of Zr 4d lies far down, among the s bands, which pull its lower mark down to −9.4 eV, and can pull its centre too, which comes out at −2.98 eV, so neither is given as a value.", "The remaining notes are on the crystal's structure and ground state.", "The crystal's relaxation moved far from the starting structure."]}, "run_times": {"this_property": ["Our DFT code, r²SCAN+rVV10 single point with density of states (9 atoms, 5×5×5 k-mesh, 10×10×10 k-mesh for the density of states): 47 s on 16 vCPUs (Intel Xeon)."]}}